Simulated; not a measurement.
{"formula": "K2CeSc2Se6", "space_group": "C2/m", "property": "Bader charges", "method": {"name": "r²SCAN+rVV10, with Bader's analysis of the density", "program": "our DFT code", "known_error": "In our tests on over 100 crystals, our DFT code's and VASP's mean charges of an element differed by 0.01 e in the median, and by about 0.3 e at most, in perchlorates, where our DFT code's match a calculation with all the electrons."}, "notes": ["A Bader charge is not an oxidation state: in a salt it's usually smaller, and in an alloy it also counts how the atoms share the space.", "Our own script averages the atoms' charges, and gives any maximum of the density on a bond between two like atoms of a non-metal or metalloid to those atoms.", "The remaining notes are on the crystal's structure and ground state.", "r²SCAN leaves the 4f electron of trivalent Ce at the Fermi level, which can make an insulator a metal. A partly filled 4f shell has several states in r²SCAN, and a calculation can end in one that is up to 0.1 eV per atom above the lowest."], "caution": "The crystal's structure or ground state is in some doubt; see the notes after the results.", "structure": {"cell": {"a": 6.902, "b": 12.05, "c": 8.007, "beta": 106.48}, "sites": [["K", "4g", 0, 0.164, 0], ["Ce", "2c", 0, 0, 0.5], ["Sc", "4h", 0, 0.333, 0.5], ["Se", "4i", 0.2823, 0, 0.3015], ["Se", "8j", 0.2375, 0.1726, 0.6979]], "relaxed_in": "r²SCAN+rVV10", "starting_structure": "a calculated one from the Alexandria database"}, "values": {"mean_charges_e": {"K": 0.81, "Ce": 1.85, "Sc": 1.81, "Se": -1.18}, "mean_basin_volumes_Å3": {"K": 22.1, "Ce": 19.2, "Sc": 10.9, "Se": 37.8}}, "ground_state": {"method": "r²SCAN+rVV10", "program": "our DFT code", "energy_above_hull_meV_per_atom": 33, "magnetic_order": "none"}, "notes_on_the_results": {"notes": ["The basins leave out 2% of the cell, where the density is under 0.001 electrons per bohr³.", "The remaining notes are on the crystal's structure and ground state.", "At its size, the gap in r²SCAN+rVV10 is typically 20 to 40% too narrow, by our tests, and can be under half the real one.", "Its Ce comes out tetravalent, with no moment, which is doubtful in a compound without N, O, F or Cl: in our tests Ce was trivalent in all 30 such compounds that had a gap and a measured structure, though most of their formulas ask for that. So the real crystal, if it exists, may have moments on Ce, and then a narrower gap or none, whatever the method's usual error."]}, "run_times": {"this_property": ["Our DFT code, r²SCAN+rVV10 single point with Bader charges (11 atoms, 120 k-points): 37 s on 16 vCPUs (Intel Xeon)."]}}